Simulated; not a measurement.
{"formula": "WCr2Ni9", "space_group": "P4/mmm", "property": "plasma frequency and Fermi velocity", "method": {"name": "r²SCAN", "program": "The DFT code and BoltzTraP2 26.3.1", "known_error": "In our tests on 28 metals, its plasma frequencies missed the measured ones by 13% in the median and were mostly too high, most of all in the magnets Fe and FeSn, at 1.7 and 2.6 times the measured."}, "notes": ["BoltzTraP2 interpolated the bands from 945 irreducible k-points. The sums over the Fermi surface are at 300 K, without spin–orbit coupling. The plasma frequency is Drude's, unscreened. All electrons are taken to have one mean free path λ, which isn't calculated. Correlations that make electrons heavier are left out.", "These are the figures of the magnetic order that is given, and can change much with that order.", "The remaining notes are on the crystal's structure and ground state.", "r²SCAN puts the magnetic metals Cr, Fe and Co too low in energy beside many of their compounds, so one that has been made can seem unstable, most of all where that element is among its competing phases.", "r²SCAN can give a metal moments that are too large, or that the real one lacks, and can choose the wrong order."], "structure": {"cell": {"a": 3.569, "c": 10.645}, "sites": [["W", "1a", 0, 0, 0], ["Cr", "2g", 0, 0, 0.34], ["Ni", "1c", 0.5, 0.5, 0], ["Ni", "2e", 0, 0.5, 0.5], ["Ni", "2h", 0.5, 0.5, 0.3322], ["Ni", "4i", 0, 0.5, 0.1651]], "relaxed_in": "r²SCAN", "starting_structure": "a calculated one from the Alexandria database"}, "values": {"plasma_frequency_eV": 2.75, "rms_fermi_velocity_1e5_m_per_s": 1.92, "resistivity_times_mean_free_path_1e-16_ohm_m2": 15.5, "lowest_plasma_frequency_eV": 1.96, "highest_plasma_frequency_eV": 3.07, "resistivity_times_mean_free_path_along_best_axis_1e-16_ohm_m2": 12.9, "resistivity_times_mean_free_path_along_worst_axis_1e-16_ohm_m2": 26.0, "spin_polarisation_of_current_percent": 37}, "ground_state": {"method": "r²SCAN", "program": "dft", "energy_above_hull_meV_per_atom": 40, "magnetic_order": "ferromagnetic"}, "notes_on_the_results": {"notes": ["The plasma frequency is 3.07 eV in the ab plane and 1.96 along c, with a root mean square of 2.75.", "The resistivity times λ is 12.9 × 10⁻¹⁶ Ω m² in the ab plane and 26.0 along c, with a harmonic mean of 15.5.", "The mean plasma frequency is 2.28 eV for the majority spin and 1.54 eV for the minority spin, which add in squares. In these sums the two spins have 0.85 and 0.03 states per eV and atom, with root-mean-square velocities of 1.63 and 5.45 × 10⁵ m/s. With one relaxation time, the current's spin polarisation is 37%, in favour of the majority spin."]}, "run_times": {"this_property": ["r²SCAN single point with band energies, 10 runs (12 atoms, 784 k-points, spin-polarised): from 16 s (bands at 315 k-points) to 68 s (bands at 320 k-points) on 16 vCPUs, summing to 5.5 min.", "BoltzTraP2, band interpolation and Boltzmann transport, 4 runs (12 atoms): from 6 s (24 bands, 60 irreducible k-points) to 13 s (25 bands, 945 irreducible k-points) on 4 vCPUs (AMD EPYC), summing to 32 s.", "Together these used 90 vCPU-minutes."]}}